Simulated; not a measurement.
{"formula": "CoGaCrO4", "space_group": "P4_122", "property": "band gap and magnetic moments under pressure", "method": {"name": "r²SCAN+U (U = 2.3 eV on Co and 1 eV on Cr), from cells of slightly less and more volume with the shape and atoms relaxed, at 0 K", "program": "dft", "known_error": "In our tests of r²SCAN on nine mostly stiff crystals without moments, the gap's dE/d ln V was on average 1.0 eV from the measured one and its dE/dP 7 meV per GPa, though a soft crystal's error per GPa can be many times that, and those tests say nothing of a magnet's slopes."}, "notes": ["The remaining notes are on the crystal's structure and ground state.", "In our tests on oxides, the gap in r²SCAN with a U missed measured ones by 0.5 eV on average, and was about as often too wide as too narrow.", "r²SCAN+U can choose the wrong magnetic order, or give one to a crystal that really has none."], "structure": {"cell": {"a": 5.899, "c": 8.262}, "sites": [["Co", "4a", 0, 0.246, 0], ["Ga", "4c", 0.2532, 0.2532, 0.375], ["Cr", "4b", 0.5, 0.2486, 0], ["O", "8d", 0.0099, 0.2624, 0.7488], ["O", "8d", 0.2615, 0.4901, 0.9908]], "relaxed_in": "r²SCAN+U (U = 2.3 eV on Co and 1 eV on Cr)", "starting_structure": "a calculated one from the Open Quantum Materials Database"}, "values": {"gap_slope_with_pressure_meV_per_GPa": 16.0, "gap_slope_with_log_volume_eV": -3.34, "least_direct_gap_slope_with_log_volume_eV": -3.36, "log_moment_slope_with_log_volume": 0.14, "hydrostatic_bulk_modulus_GPa": 209}, "ground_state": {"method": "r²SCAN+U", "program": "dft", "energy_above_hull_meV_per_atom": 19, "band_gap_eV": 3.01, "magnetic_order": "antiferromagnetic"}, "notes_on_the_results": {"notes": ["With 2% less and more volume (steps of 0.02 in ln V), and the shape and atoms relaxed, in the same magnetic order, the pressure changes by +4.36 and −4.00 GPa, which is a bulk modulus of 209 GPa. Each 1% of volume changes a by 0.33% and c by 0.34%.", "The r²SCAN+U gap changes by +65 meV when squeezed and by −69 meV when stretched, so dE/d ln V is −3.34 eV and dE/dP is 16.0 meV per GPa.", "The least direct gap changes by +66 meV when squeezed and by −69 meV when stretched, so its dE/d ln V is −3.36 eV and its dE/dP is 16.1 meV per GPa.", "The integral of the spin density's size, which is 0.85 μB per atom, changes by −0.28% when squeezed and by +0.28% when stretched, so d ln m/d ln V is 0.14."]}, "run_times": {"this_property": ["r²SCAN+U relaxation in a fixed cell, 5 runs (28 atoms, 150 k-points, spin-polarised): from 26 s (1 step) to 2.8 min (4 steps) on 16 vCPUs, summing to 7.5 min.", "r²SCAN+U single point with band energies, 3 runs (28 atoms, 150 k-points, bands at 22 k-points, spin-polarised): 56 s to 1.7 min each on 16 vCPUs (Intel Xeon), summing to 3.6 min.", "Together these used 2.9 vCPU-hours."]}}